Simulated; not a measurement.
{"formula": "Ba3PuZr2O9", "space_group": "P-3m1", "property": "orbital make-up of the electronic states", "method": {"name": "r²SCAN+U (U = 1 eV on Pu), with Löwdin's projections of the states", "program": "dft", "known_error": "We haven't tested it with a U on an f shell, and without a U another choice of orbitals often changes a share by 10 to 60% of itself, and typically moves a centre by 0.1 eV, or by 0.3 for an early metal's d and 0.7 for a metal's p."}, "notes": ["The DFT code projects the states on free atoms' orbitals, made orthogonal by Löwdin's method, and our own script averages over energy, so counts and shares are approximate.", "A shell's centre is the mean energy of the middle 80% of its filled states, over all its element's atoms, and its marks are the means around their 10% and 90% points. Its count includes its share of the bonds, so a formally empty shell has one too.", "What a shell has below the lowest energy that is counted, as in the 2s bands of N, O and F, is left out, so its count can be short.", "Energies are from the valence-band top, and states are counted down to −12 eV, or −17 for Ba 5p. A shell may have gaps between its marks, so its centre is a mean and needn't be a level. Weight in a distant band can pull a mark far out, and the centre too.", "The U lowers the filled states of the shell that it acts on and raises the empty ones, so these figures depend on its size.", "In reality the 5f states of Pu are much changed by spin–orbit coupling and by correlation, which are left out, so their figures are only a rough guide.", "The shares of the highest filled and the lowest empty state are means over any states that are degenerate with them. Those within 0.3 eV can differ, since a flatter band nearby can outweigh that state.", "The rest of the states lies in shells that aren't named, such as most elements' outer s, or in no orbital, as between the atoms. Most metals' empty p shells aren't projected on, so their neighbours' counts and shares take in part of that weight.", "The empty d shell of Ba is projected on for the shares, and not for the counts.", "The d shells of Ba and Pu are wide enough to take in part of the neighbours' states, so their weight in the filled states can be too high.", "These states are calculated without spin–orbit coupling, which would split Ba 5p.", "The remaining notes are on the crystal's structure and ground state.", "r²SCAN+U can choose the wrong magnetic order, or give one to a crystal that really has none."], "caution": "The crystal's structure or ground state is in some doubt; see the notes after the results.", "values": {"filled_shells": {"Ba 5p": {"electrons_per_atom": 5.9, "centre_eV": -12.03, "lower_mark_eV": -12.2, "upper_mark_eV": -11.5}, "Pu 6d": {"electrons_per_atom": 1.5, "centre_eV": -3.55, "lower_mark_eV": -4.6, "upper_mark_eV": -2.5}, "Pu 5f": {"electrons_per_atom": 4.8, "centre_eV": -1.13, "lower_mark_eV": -3.2, "upper_mark_eV": 0.0}, "Zr 4d": {"electrons_per_atom": 1.8, "centre_eV": -3.75, "lower_mark_eV": -4.6, "upper_mark_eV": -2.6}, "O 2p": {"electrons_per_atom": 5.0, "centre_eV": -2.74, "lower_mark_eV": -4.2, "upper_mark_eV": -1.5}}, "shares_within_0.3_eV_of_the_valence_band_top_percent": {"Pu 5f": 73, "O 2p": 22, "Zr 4d": 1, "Ba 5d": 1, "the rest": 2}, "shares_within_0.3_eV_of_the_conduction_band_bottom_percent": {"Pu 5f": 84, "O 2p": 9, "Zr 4d": 2, "Ba 5d": 1, "the rest": 3}, "shares_of_the_highest_filled_state_percent": {"Pu 5f": 78, "O 2p": 19, "Zr 4d": 1, "the rest": 2}, "shares_of_the_lowest_empty_state_percent": {"Pu 5f": 85, "O 2p": 8, "Zr 4d": 3, "Ba 5d": 1, "the rest": 3}}, "structure": {"cell": {"a": 6.032, "c": 7.441}, "sites": [["Ba", "1a", 0, 0, 0], ["Ba", "2d", "1/3", "2/3", 0.3252], ["Pu", "1b", 0, 0, 0.5], ["Zr", "2d", "1/3", "2/3", 0.8385], ["O", "3e", 0.5, 0, 0], ["O", "6i", 0.1704, 0.8296, 0.6762]], "relaxed_in": "r²SCAN+U (U = 1 eV on Pu)", "starting_structure": "a calculated one from the Alexandria database"}, "ground_state": {"method": "r²SCAN+U", "program": "dft", "energy_above_hull_meV_per_atom": 18, "magnetic_order": "antiferromagnetic", "kind_of_order_is_decided_in_this_method": false}, "notes_on_the_results": {"notes": ["The highest energy at which Ba 5p holds most of the states is −11.71 eV, and the next band begins 6.95 eV above that.", "The remaining notes are on the crystal's structure and ground state.", "The ground state's moments on plutonium are the spins alone, without the orbital moments that spin–orbit coupling brings. The real moments on plutonium, and their order, may be quite different, or they may vanish.", "The magnetic order is undecided, since the lowest states are too close to rank with confidence.", "The gap depends on the order: in r²SCAN+U and on the same k-points, another state, with a net moment of 4.0 μB per formula unit, has a gap that is 0.08 eV narrower.", "The electrons with a U may settle in several states, and this is the lowest that a search found in this cell."]}, "run_times": {"this_property": ["r²SCAN+U single point with density of states, 2 runs (30 atoms, 48 k-points, 432-point k-mesh for the density of states, spin-polarised): 5.5 to 13 min each on 16 vCPUs (Intel Xeon).", "Of these, the runs added for the analysis of the shells (methods run: r²SCAN+U) used 89 vCPU-minutes.", "Of these, the runs added for the analysis of the band edges (methods run: r²SCAN+U) used 3.5 vCPU-hours.", "A calculation may also rest on runs that weren't added for it."]}}